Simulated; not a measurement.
{"step": "Ru(acac)2(CO)2* → Ru(acac)(CO)2* + acac*", "covered_by": "acac*, 2 in the cell, or 1.3 a nm²", "abbreviations": {"acac": "acetylacetonate, C5H7O2"}, "face": "Ru(0001)", "about": "Part of a network of reactions for the thermal atomic layer deposition of Ru on itself. The slab was cut from the crystal at rev-vdW-DF2's lattice (a = 2.711, c = 4.276 Å), and is 6.4 Å thick, with its lowest 50% of atoms held. In rev-vdW-DF2's tests of this slab with Cl, CO and an adatom, a finer k-mesh than the energies' moved an energy of adsorption by up to 0.01 eV (0.5%), a wider cell (where the site was the same) by 0.01 eV (0.6%), and more held layers by 0.07 eV (3.3%), where the percentages are of those energies' mean size.", "method": "Plane-wave PAW DFT in our DFT code. rev-vdW-DF2 made the structures and vibrations, from starts that learned potentials proposed, and r²SCAN+rVV10, optB88-vdW and RPBE are single points on those structures. optB88-vdW is close kin to rev-vdW-DF2, so their agreement shows little. RPBE has no dispersion, so it binds large fragments too weakly, to the slab and to each other. A star marks what is adsorbed. Energies are electronic, with no zero-point energy unless they say so. PET-MAD ran with D3 dispersion. The slab is Ru100, with its lowest 50 atoms held, in a cell of 1.59 nm² by 27.5 Å, with a dipole correction. Its k-mesh is 2×2 shifted for structures and 3×3 shifted for energies, which are extrapolated from a Gaussian smearing of 0.2 eV. Each energy had a search for lower electronic states. rev-vdW-DF2's also tested for a magnet, and the other methods have spin only where it found one. In a bond or a structure the slab's atoms are marked (s) and the layer's (l), and z is from the slab's highest atom under the layer alone. Atoms count as bonded within 1.22 times the sum of their covalent radii plus 0.1 Å, and hollows of different stacking aren't told apart. Wavenumbers are with the slab held still, so by the reduced mass the stretch of a bond to one of its atoms is too low, by up to about half where that atom is much the lighter. The layer is held still too, so the stretch of a heavy atom's bond to one of its light atoms can be several times too low. The layer's copies are spectators, and whatever the equation names is added to them. Every structure has that same count, which stay whole on the slab but are arranged anew, and its energy is taken against the layer alone, as its own search arranged it, which needn't be the lowest way. What is added can squeeze the spectators into the rest of a small cell, which can cost more than on a wide face at this coverage. Only a metal atom that is added, bare or in a complex, may bond to spectators, and not if one of its ligands is their like. Any other bond to one counts as another species, and so as another step. Whether such a layer would form, or last at a process's temperature, isn't tested here. Each reactant and product is at its lowest found, in a cell of its own with the whole layer. But Ru(acac)2(CO)2* was sought by landing the free molecule, so a lower form may lie behind a barrier. A path may pass through such a form, and the values still count from the given one.", "the_layer_alone_in_rev-vdW-DF2": {"copies_by_their_bonds": {"C to 1 Ru (×2); C to 2 Ru; O to 2 Ru (×2)": 2}}, "search": "The learned potential PET-MAD began 32 scans, tried tops in 112 further arrangements of the spectators, and refined the lowest. DFT tried 4 of its lowest paths, and a lower one may exist. Moves between sites, of the spectators too, are taken to be faster than the step.", "known_errors": ["Against 15 barriers of small molecules on Ru, Rh, Ir and NiAl, derived from measurements (three are those of functionals that match molecular beams, one of them RPBE), the mean absolute error was 0.41 eV (46% of the mean size) in rev-vdW-DF2, 0.50 (55%) in r²SCAN+rVV10, 0.35 (39%) in optB88-vdW and 0.16 (18%) in RPBE. On average rev-vdW-DF2 put the 7 from the gas 0.56 eV (77%) too low, the 5 splittings on the surface 0.29 eV (31%) too low and the 3 recombinations 0.28 eV (22%) too high. In rev-vdW-DF2, 29 differences between them of over 0.2 eV (0.87 on average) were 58% off, and 86% had the right sign. So rev-vdW-DF2 missed our pass mark (0.2 eV and 25%, with differences under 50% off and 85% right in sign). RPBE met it. Trends between faces are barely tested. No measured case had a halogen, a precursor or a large ligand, or was on Mo or a silicide.", "In all 26 whole reactions that were checked against tabulated enthalpies (of metal halides, carbonyls and RuO₄), all four methods put the way from the gaseous precursor to the film too far uphill, by a mean 1.6 to 1.9 eV a molecule (47% to 57% of the mean size). Their spread doesn't show this error, and how it's shared among the steps is unknown.", "That check is of clean faces. Among spectators only two values were checked, water's binding among O on Ru and CO's barrier to burning among O on Rh (with 0.44 of a layer, against the measured 0.5), and the mean absolute error was 0.18 eV (20% of the mean size) in rev-vdW-DF2, 0.33 (37%) in r²SCAN+rVV10, 0.18 (21%) in optB88-vdW and 0.27 (30%) in RPBE. These are too few for a pass.", "A lower arrangement may exist. A fragment that is no step's reactant has seldom had such a start.", "Of 161 random states and tops on covered faces, a search twice as long from another seed found one lower by over 0.1 eV for 29 (18%), by 1.12 eV at most, and only a higher one for 25. It found one for 1 of the 2 that had none.", "In 14 random cases with no spin in the narrower cells, VASP's r²SCAN+rVV10 gave the saddles' heights over their two ends within 0.008 eV of this program's on average (1.0% of their mean size), and 0.04 eV at worst."], "outcome": "The top is a saddle that was converged on DFT's forces, with a negative curvature along its mode. DFT relaxations from its two sides gave the structures before and after it. Those could stop at 0.05 eV/Å, so either may be a shelf and no true minimum. The saddle's mode hardly changes the reacting Ru–O distance, so it's mainly another motion, such as a turn, a slide or an approach to the slab.", "top_above_the_reactants_eV": {"covered": {"r²SCAN+rVV10": 1.1, "optB88-vdW": 1.1, "RPBE": 0.68}, "clean": {"rev-vdW-DF2": 0.7, "r²SCAN+rVV10": 0.76, "optB88-vdW": 0.62, "RPBE": 0.78}}, "top_above_the_free_molecule_eV": {"covered": {"rev-vdW-DF2": -1.77, "r²SCAN+rVV10": -2.45, "optB88-vdW": -1.86, "RPBE": 1.64, "range": "4.09 eV, 212% of their mean size (0.68 eV without RPBE)", "signs": "differ, but only by RPBE's"}, "clean": {"rev-vdW-DF2": -2.18, "r²SCAN+rVV10": -2.94, "optB88-vdW": -2.14, "RPBE": 1.31}}, "rise_of_the_top_from_the_clean_face_eV": {"r²SCAN+rVV10": 0.49, "optB88-vdW": 0.28, "RPBE": 0.33, "signs": "agree"}, "rates": {"about": "By transition-state theory, at kT/h over the highest in free energy of the top and the two sides, with no tunnelling, diffusion or count of equivalent paths. Where two fragments meet, a constant is per site, and is to be multiplied by both coverages. The adsorbate's atoms vibrate harmonically on a rigid slab, with imaginary modes and those under 50 cm⁻¹ raised to that, which understates the entropy of what is loosely bound. They leave out the layer's own vibrations and the entropy of its arrangements. The products apart have no energy here, so no rise to them is counted.", "°C": [200, 300, 400], "forward": {"rev-vdW-DF2_zero_point_change_to_the_top_eV": -0.05, "rev-vdW-DF2_prefactor_over_the_top_at_300_°C_per_s": "3.0e+13", "log10_rate_constant_per_s": {"rev-vdW-DF2": [1.8, 3.9, 5.4], "r²SCAN+rVV10": [2.2, 4.2, 5.7], "optB88-vdW": [2.3, 4.3, 5.7], "RPBE": [6.8, 8.0, 8.9], "range": [5.0, 4.1, 3.5], "range_without_RPBE": [0.5, 0.4, 0.3]}}, "from_the_gas": {"about": "Of an ideal gas that is trapped at every collision, and then either leaves or takes this step, on 15 sites a nm². It assumes a free way to where the path begins, which may be a ready hole in the layer, so the real chance may be orders of magnitude lower.", "collisions_per_site_and_s_at_10_Pa": [4300.0, 3900.0, 3600.0], "log10_chance_per_collision_if_the_way_in_is_free": {"rev-vdW-DF2": [0.0, 0.0, 0.0], "r²SCAN+rVV10": [0.0, 0.0, 0.0], "optB88-vdW": [0.0, 0.0, 0.0], "RPBE": [-25.2, -22.2, -20.1], "range": [25.2, 22.2, 20.1], "range_without_RPBE": [0.0, 0.0, 0.0]}}}, "in_rev-vdW-DF2": {"apart": {"Ru(acac)2(CO)2*": "Ru to 2 Ru; C to 1 Ru (×3); O to 1 Ru (×3); C to 3 Ru"}, "along_the_path": {"before": {"eV_against_the_top_on_the_structures_mesh": -0.6, "parting_Ru1–O15_Å": 2.17, "bonded": "Ru to 2 Ru; C to 1 Ru (×3); O to 1 Ru (×3); C to 3 Ru"}, "top": {"eV_against_the_top_on_the_structures_mesh": 0.0, "parting_Ru1–O15_Å": 2.2, "bonded": "Ru to 3 Ru; C to 1 Ru (×3); O to 1 Ru (×3); C to 2 Ru"}, "after": {"eV_against_the_top_on_the_structures_mesh": -1.25, "parting_Ru1–O15_Å": 3.24, "bonded": "Ru to 3 Ru; C to 1 Ru (×2); O to 1 Ru (×4); C to 3 Ru (×2)"}}, "at_the_top": {"bonds_to_the_slab_Å": {"Ru1–Ru(s)": [2.79, 2.89, 2.98], "C6–Ru(s)": [2.27], "O7–Ru(s)": [2.05], "C8–Ru(s)": [2.27], "C10–Ru(s)": [2.23], "O15–Ru(s)": [2.13], "C32–Ru(s)": [1.96, 2.25], "O33–Ru(s)": [2.25]}, "own_bonds_Å": {"C2–C6": 1.51, "C6–O7": 1.35, "C6–C8": 1.44, "C8–C10": 1.48, "C10–C11": 1.51, "Ru1–O15": 2.2, "C10–O15": 1.42, "C16–C20": 1.51, "Ru1–O21": 2.11, "C20–O21": 1.28, "C20–C22": 1.4, "C22–C24": 1.41, "C24–C25": 1.51, "Ru1–O29": 2.1, "C24–O29": 1.27, "Ru1–C30": 1.85, "C30–O31": 1.17, "Ru1–C32": 2.09, "C32–O33": 1.25}, "bader_charge_e": -1.45, "bader_charges_e": {"Ru1": 1.04, "C2": 0.02, "C6": 0.51, "O7": -1.02, "C8": -0.12, "C10": 0.36, "C11": 0.03, "O15": -1.02, "C16": 0.02, "C20": 0.75, "O21": -1.08, "C22": -0.06, "C24": 0.77, "C25": 0.01, "O29": -1.06, "C30": 0.91, "C32": 0.47, "O33": -1.1}, "work_function_eV": {"the_layer_alone": 4.42, "with_it": 3.56}, "wavenumbers_cm-1": "98i 40 48 54 58 72 86 90 99 103 114 124 137 155 158 167 179 191 210 224 228 238 245 254 259 287 290 326 331 342 357 376 407 414 426 432 478 490 511 524 533 556 569 580 630 640 663 762 764 821 857 926 930 932 985 997 1001 1006 1007 1013 1016 1054 1139 1173 1175 1254 1264 1338 1338 1343 1345 1387 1389 1392 1411 1418 1420 1424 1424 1425 1427 1444 1505 1548 1906 2865 2922 2929 2945 2948 3005 3007 3008 3010 3023 3047 3047 3060 3111", "to_the_nearest_spectators_Å": ["H12–O(l) 2.12", "H27–O(l) 2.65"], "structure_Å": "Ru1 0.00 0.00 2.33; C2 1.91 4.20 2.81; H3 1.53 4.01 3.83; H4 2.93 4.60 2.85; H5 1.24 4.97 2.36; C6 1.83 2.91 2.03; O7 0.55 2.49 1.86; C8 2.98 2.05 2.04; H9 3.84 2.54 2.51; C10 3.19 0.59 1.99; C11 3.93 0.04 3.18; H12 4.30 -0.98 2.99; H13 3.26 0.02 4.05; H14 4.80 0.67 3.43; O15 2.08 -0.24 1.67; C16 1.40 1.71 6.14; H17 0.63 2.50 6.15; H18 2.33 2.18 5.79; H19 1.54 1.32 7.15; C20 0.99 0.64 5.16; O21 0.81 1.06 3.96; C22 0.88 -0.69 5.60; H23 1.08 -0.90 6.65; C24 0.59 -1.78 4.75; C25 0.60 -3.18 5.29; H26 -0.44 -3.50 5.46; H27 1.02 -3.86 4.53; H28 1.15 -3.27 6.23; O29 0.30 -1.70 3.51; C30 -1.65 0.67 2.84; O31 -2.60 1.08 3.36; C32 -1.20 -1.50 1.50; O33 -2.18 -2.02 2.06; Ru(s) -0.02 -1.81 -0.04; Ru(s) -1.36 0.58 -0.04; Ru(s) 1.34 0.50 -0.18; Ru(s) 2.75 2.92 -0.05; Ru(s) 0.03 2.89 -0.09; Ru(s) 4.06 0.57 -0.06; Ru(s) -2.74 -1.82 -0.11; O(l) 5.91 -1.83 1.91; O(l) 1.57 -4.15 1.96"}}, "notes": ["On the clean face, the reactants are still whole on both sides of the saddle, so it only changes how they're bound.", "In RPBE the reactant lies above the free molecule at this structure, so barriers and rates from that state mean little there."], "doubts": ["The barrier to getting through the layer from the gas has no estimate here, and may be what limits this step."], "run_times": ["a search for a fragment's layers with the learned potential PET-MAD (226 atoms): 8,138 s on 16 vCPUs (AMD EPYC).", "anneals by molecular dynamics, and relaxations with a learned potential, and not DFT (128 atoms): 117 s on one shared H100.", "relaxations with a learned potential, and not DFT (128 atoms): 2 s on one shared H100.", "rev-vdW-DF2 relaxation of a slab in our DFT code, 4 runs (128 atoms): 209 to 573 s each on 16 vCPUs (AMD EPYC).", "rev-vdW-DF2 single point on a slab in our DFT code, with a search for lower electronic states, 2 runs (128 atoms): 76 to 929 s each on 16 vCPUs (AMD EPYC).", "a search for a fragment's poses with the learned potential PET-MAD (133 atoms): 1,183 s on 16 vCPUs (AMD EPYC).", "a search for a step's saddles with the learned potential PET-MAD, 3 runs (133 to 161 atoms): 2,497 to 6,069 s each on 16 vCPUs (AMD EPYC).", "a search for a fragment's poses among spectators with the learned potential PET-MAD (161 atoms): 3,833 s on 16 vCPUs (Intel Xeon).", "rev-vdW-DF2 search for a saddle and its ends in our DFT code, with the learned potential PET-MAD choosing the steps (161 atoms): 4,659 s on 16 vCPUs (AMD EPYC).", "r²SCAN+rVV10 single point on a slab in our DFT code, with a search for lower electronic states, 2 runs (128 to 161 atoms): 461 to 712 s each on 16 vCPUs (AMD EPYC, Intel Xeon).", "optB88-vdW single point on a slab in our DFT code, with a search for lower electronic states, 2 runs (128 to 161 atoms): 130 to 224 s each on 16 vCPUs (AMD EPYC, Intel Xeon).", "RPBE single point on a slab in our DFT code, with a search for lower electronic states, 2 runs (128 to 161 atoms): 117 to 120 s each on 16 vCPUs (AMD EPYC).", "a run of our DFT code that needed more memory (161 atoms): 571 s on 16 vCPUs (Intel Xeon).", "rev-vdW-DF2 single point on a slab in our DFT code, with a search for lower electronic states (161 atoms): 892 s on 32 vCPUs (Intel Xeon).", "rev-vdW-DF2 force constants of an adsorbate by finite differences in our DFT code, 6 runs (161 atoms): 1,445 to 3,125 s each on 16 vCPUs (AMD EPYC, Intel Xeon)."]}